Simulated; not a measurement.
{"formula": "PbAuAsO4", "space_group": "P2/c", "property": "band gap", "method": {"name": "HSE06, without phonons or spin–orbit coupling, but for the values that name the coupling", "program": "dft", "known_error": "In our tests on 56 compounds of Tl, Pb or Bi, HSE06 without spin–orbit coupling missed the measured gap by 0.5 eV on average, and was usually too wide."}, "notes": ["The change that spin–orbit coupling makes to the gap is from HSE06 made self-consistent with it.", "In our tests on 16 gaps under 4 eV, HSE06 with the coupling was 0.2 eV narrower than measured on average, and it can be 1 eV narrower in an ionic crystal.", "Coordinates of k are in the reciprocal axes of the conventional cell."], "values": {"band_gap_eV": 2.28, "gap_type": "direct", "valence_top_at": "zone-boundary point k = (0.5, 0, 0)", "conduction_bottom_at": "zone-boundary point k = (0.5, 0, 0)", "least_direct_gap_eV": 2.28, "band_gap_with_spin_orbit_eV": 2.0, "least_direct_gap_with_spin_orbit_eV": 2.0}, "structure": {"cell": {"a": 4.846, "b": 8.538, "c": 5.862, "beta": 96.03}, "sites": [["Pb", "2e", 0, 0.162, 0.25], ["Au", "2b", 0.5, 0.5, 0], ["As", "2f", 0.5, 0.8374, 0.25], ["O", "4g", 0.2454, 0.0531, 0.612], ["O", "4g", 0.3664, 0.275, 0.9533]], "relaxed_in": "r²SCAN", "starting_structure": "a calculated one from the Open Quantum Materials Database"}, "ground_state": {"method": "r²SCAN", "program": "dft", "energy_above_hull_meV_per_atom": 15, "band_gap_eV": 1.51, "band_gap_with_spin_orbit_eV": 1.26, "magnetic_order": "none"}, "run_times": {"this_property": ["HSE06 single point with band energies, 2 runs (14 atoms): 11 s (18 k-points, bands at 1 k-point) and 21 s (40 k-points, bands at 4 k-points) on 16 vCPUs (Intel Xeon).", "HSE06+SOC single point with band energies (14 atoms, 18 k-points, bands at 1 k-point): 2.7 min on 16 vCPUs (Intel Xeon).", "Together these used 52 vCPU-minutes."]}}